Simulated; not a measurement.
{"fragment": "MoHCp(CO)2", "formula": "MoC7H6O2", "abbreviations": {"Cp": "cyclopentadienyl, C5H5"}, "face": "Mo(110)", "about": "Part of a network of reactions for the thermal atomic layer deposition of Mo on itself. The slab was cut from the crystal at rev-vdW-DF2's lattice (a = 3.149 Å), and is 6.7 Å thick, with its lowest 50% of atoms held. In rev-vdW-DF2's tests of this slab with Cl, CO and an adatom, a finer k-mesh than the energies' moved an energy of adsorption by up to 0.03 eV (1.5%), a wider cell (where the site was the same) by 0.02 eV (0.8%), and more held layers by 0.02 eV (0.9%), where the percentages are of those energies' mean size. ", "method": "Plane-wave PAW DFT. rev-vdW-DF2 made the structures and vibrations, from starts that learned potentials proposed, and r²SCAN+rVV10, optB88-vdW and RPBE are single points on those structures. optB88-vdW is close kin to rev-vdW-DF2, so their agreement shows little, and RPBE has no dispersion, so it binds large fragments too weakly. A star marks what is adsorbed. Each fragment is alone in its cell on a clean face, where a film that grows is crowded and rough. Energies are electronic, with no zero-point energy unless they say so. The slab is Mo100, with its lowest 50 atoms held, in a cell of 1.75 nm² by 25 Å, with a dipole correction. Its k-mesh is 2×2 shifted for structures and 3×3 for energies, which are extrapolated from a Gaussian smearing of 0.2 eV. Each energy had a search for lower electronic states. rev-vdW-DF2's also tested for a magnet, and the other methods have spin only where it found one. Free molecules and solids were relaxed in rev-vdW-DF2 too, in cells and meshes of their own, and each method has one cutoff for them and the slab. Atoms count as bonded within 1.22 times the sum of their covalent radii plus 0.1 Å, and hollows of different stacking aren't told apart. Wavenumbers are with the slab held still, so by the reduced mass the stretch of a bond to one of its atoms is too low, by up to about half where that atom is much the lighter.", "search": "The learned potential PET-MAD relaxed 64 starts, which were made by docking it at random sites. It then tried 32 changes to the lowest. Another learned potential relaxed 96 more starts. DFT relaxed 4 of the proposed structures.", "known_errors": ["Against 9 binding energies of H, O and small molecules on Ru, Rh and Ir, derived from measurements, the mean absolute error was 0.33 eV (29% of the mean size) in rev-vdW-DF2, 0.49 (43%) in r²SCAN+rVV10, 0.33 (29%) in optB88-vdW and 0.29 (25%) in RPBE. In rev-vdW-DF2, all of them were too strong. RPBE's error is mostly that of NH₃ and two alkanes, which it binds too weakly or not at all. In rev-vdW-DF2, 7 differences between them of over 0.2 eV (0.61 on average) were 25% off, and 100% had the right sign. So rev-vdW-DF2 missed our pass mark (0.2 eV and 25%, with differences under 50% off and 85% right in sign). Trends between faces are barely tested. No measured case had a halogen, a precursor or a large ligand, or was on Mo or a compound.", "In all 26 whole reactions that were checked against tabulated enthalpies (of metal halides, carbonyls and RuO₄), all four methods put the way from the gaseous precursor to the film too far uphill, by a mean 1.6 to 1.9 eV a molecule (47% to 57% of the mean size). Their spread doesn't show this error, and how it's shared among the steps is unknown.", "A random 75 early fragments were searched again, about three times as hard and from another seed. In rev-vdW-DF2 that found a state over 0.1 eV lower (3% of a mean formation energy) in 6 of them, by at most 0.8 eV. The larger ones among them had had about 50 to 65 starts on PET-MAD, where later ones have 112."], "first_starts_that_became_something_else_on_PET-MAD": {"MoCp(CO)2* + H*": 18, "MoHCp(CO)* + CO*": 3, "MoH(cyclo[CCHCHCHCH])(CO)2* + H*": 1, "Mo(CH2CHCHCHCH)(CO)2*": 1, "others": 2}, "formation_energy_eV": {"reaction": "Mo(solid) + 7 CH4(g) + 2 H2O(g) → MoHCp(CO)2* + 13 H2(g)", "rev-vdW-DF2": 4.52, "r²SCAN+rVV10": 5.3, "optB88-vdW": 4.49, "RPBE": 7.26, "range": "2.77 eV, 51% of their mean size (0.81 eV without RPBE)", "signs": "agree"}, "in_rev-vdW-DF2": {"bonded": "Mo to 3 Mo; C to 3 Mo (×2); O to 2 Mo (×2); H to 2 Mo", "bonds_to_the_slab_Å": {"Mo1–Mo(s)": [2.76, 2.83, 2.84], "C12–Mo(s)": [2.17, 2.25, 2.3], "O13–Mo(s)": [2.14, 2.33], "C14–Mo(s)": [2.17, 2.24, 2.25], "O15–Mo(s)": [2.12, 2.36], "H16–Mo(s)": [1.99, 2.03]}, "own_bonds_Å": {"Mo1–C2": 2.35, "Mo1–C4": 2.34, "C2–C4": 1.43, "Mo1–C6": 2.34, "C4–C6": 1.42, "Mo1–C8": 2.33, "C6–C8": 1.43, "Mo1–C10": 2.34, "C2–C10": 1.42, "C8–C10": 1.43, "Mo1–C12": 2.04, "C12–O13": 1.36, "Mo1–C14": 2.06, "C14–O15": 1.37, "Mo1–H16": 1.91}, "bader_charge_e": -2.16, "bader_charges_e": {"Mo1": 1.14, "C2": -0.13, "C4": -0.13, "C6": -0.1, "C8": -0.12, "C10": -0.11, "C12": -0.23, "O13": -1.08, "C14": -0.28, "O15": -1.06}, "work_function_eV": {"clean": 4.84, "with_it": 4.32}, "d_band_centre_of_the_bonded_atoms_when_clean_eV": -0.2, "largest_move_of_a_slab_atom_Å": 0.14, "wavenumbers_cm-1": "45 53 64 126 143 149 199 218 298 323 332 349 354 363 397 448 474 507 573 591 594 655 793 813 820 821 827 895 905 994 1001 1016 1024 1049 1050 1064 1107 1196 1246 1346 1350 1410 1417 3138 3139 3151 3152 3160", "poses_and_their_eV_above_it_on_the_structures_mesh": [["Mo to 3 Mo; C to 3 Mo (×2); O to 2 Mo (×2); H to 2 Mo", 0.0], ["Mo to 4 Mo; C to 3 Mo (×2); O to 2 Mo; O to 1 Mo; H to 2 Mo", 0.01], ["Mo to 4 Mo; C to 3 Mo (×2); O to 1 Mo; O to 2 Mo; H to 1 Mo", 0.43]], "structure_Å": "Mo1 0.00 0.00 2.23; C2 -1.26 0.07 4.21; H3 -2.34 0.21 4.19; C4 -0.27 1.11 4.28; H5 -0.47 2.18 4.30; C6 1.01 0.50 4.28; H7 1.97 1.02 4.30; C8 0.83 -0.91 4.20; H9 1.62 -1.66 4.16; C10 -0.57 -1.17 4.17; H11 -1.03 -2.16 4.10; C12 1.83 0.48 1.45; O13 3.14 0.45 1.79; C14 0.06 -1.89 1.41; O15 0.55 -3.11 1.78; H16 -0.88 1.56 1.56; Mo(s) -1.51 -1.02 0.05; Mo(s) 1.32 -0.96 -0.09; Mo(s) 0.44 1.68 0.08; Mo(s) 3.10 1.67 0.02; Mo(s) 4.06 -0.91 0.13; Mo(s) -0.57 -3.53 0.03; Mo(s) 2.18 -3.56 0.13; Mo(s) -2.32 1.60 0.13"}, "doubts": ["Some of these results are doubtful; see the notes after them."], "notes_on_the_results": {"doubts": ["In DFT 1 of its 4 starts didn't stay whole, and the lowest of those became MoCp(CO)2* + H*, so this minimum may be a high and short-lived one, whose energy is no guide to how strongly the face binds it."]}, "run_times": ["a search for a fragment's poses with the learned potential PET-MAD (116 atoms): 342 s on 16 vCPUs (AMD EPYC).", "relaxations with a learned potential, and not DFT (116 atoms): 21 s on one shared H100.", "rev-vdW-DF2 relaxation of a slab, 5 runs (100 to 116 atoms): 112 to 951 s each on 16 vCPUs (AMD EPYC, Intel Xeon).", "rev-vdW-DF2 single point on a slab, with a search for lower electronic states, 4 runs (100 to 116 atoms): 64 to 1,015 s each on 16 vCPUs (AMD EPYC, Intel Xeon).", "r²SCAN+rVV10 single point on a slab, with a search for lower electronic states, 2 runs (100 to 116 atoms): 253 to 301 s each on 16 vCPUs (AMD EPYC).", "optB88-vdW single point on a slab, with a search for lower electronic states, 2 runs (100 to 116 atoms): 78 to 98 s each on 16 vCPUs (AMD EPYC).", "RPBE single point on a slab, with a search for lower electronic states, 2 runs (100 to 116 atoms): 63 to 133 s each on 16 vCPUs (AMD EPYC, Intel Xeon).", "rev-vdW-DF2 force constants of an adsorbate by finite differences in the DFT code, 3 runs (116 atoms): 978 to 1,301 s each on 16 vCPUs (AMD EPYC)."]}